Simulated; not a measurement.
{"formula": "Y5BiTe4", "space_group": "I4/mmm", "property": "electric field gradients and quadrupole couplings", "method": {"name": "r²SCAN+rVV10", "program": "dft", "known_error": "In our tests on 74 crystals, 83 quadrupole couplings of various elements lay typically 10% from the measured ones, and within 25% four times in five, though small ones can be far off."}, "notes": ["The gradients are for atoms at rest. Vzz is the tensor's principal value of largest size. A coupling is the size of eQVzz/h, for the isotope's tabulated quadrupole moment Q (Stone, IAEA, INDC(NDS)-0833, 2021, and for Bi arXiv:2503.19488). A site's number counts its element's sites in the structure's order. The gradients are calculated with harder PAW data than usual, which can change the gradients at elements other than Bi by about a tenth.", "Spin–orbit coupling is left out, which can move the gradients at and beside Bi and Te. In our tests it moved some heavy elements' by next to nothing, and Bi's in Bi₂Se₃ by over half."], "caution": "Some of these results are doubtful; see the notes after them.", "structure": {"cell": {"a": 4.363, "c": 30.853}, "sites": [["Y", "2a", 0, 0, 0], ["Y", "4e", 0, 0, 0.2015], ["Y", "4e", 0, 0, 0.3999], ["Bi", "2b", 0, 0, 0.5], ["Te", "4e", 0, 0, 0.101], ["Te", "4e", 0, 0, 0.3005]], "relaxed_in": "r²SCAN+rVV10", "starting_structure": "a calculated one from the Alexandria database"}, "values": {"sites": {"Y1": {"Vzz_1e21_V_per_m2": 4.64, "asymmetry": 0.0}, "Y2": {"Vzz_1e21_V_per_m2": -0.62, "asymmetry": 0.0}, "Y3": {"Vzz_1e21_V_per_m2": -1.74, "asymmetry": 0.0}, "Bi": {"Vzz_1e21_V_per_m2": 1.94, "asymmetry": 0.0, "Vzz_axis": "along c (towards a neighbouring Y)", "isotope": "209Bi", "quadrupole_coupling_size_MHz": 19.8, "highest_NQR_line_MHz": 3.29}, "Te1": {"Vzz_1e21_V_per_m2": null}, "Te2": {"Vzz_1e21_V_per_m2": -1.25, "asymmetry": 0.0}}}, "ground_state": {"method": "r²SCAN+rVV10", "program": "dft", "energy_above_hull_meV_per_atom": 24, "magnetic_order": "none"}, "notes_on_the_results": {"notes": ["In 10²¹ V/m², Vzz comes out as +0.11 (asymmetry 0.00) at Te1. That isn't given as a value, since it changes much with the k-points.", "At Bi, a coarser mesh of k-points changes the gradient by 14%.", "By Löwdin's projections, Bi's p orbital along the axis of Vzz holds 1.33 electrons, and the two across it 1.33 each on average. These counts move charge from anions to cations, so they compare only between sites with like neighbours, and to about 0.03 electron. In our tests an imbalance of under 0.2 electron followed the gradient poorly.", "At Y1, Y2, Y3 and Te2, a coarser mesh of k-points may change the gradient by up to a quarter, or by 0.04 × 10²¹ V/m² where it is small."]}, "run_times": {"this_property": ["r²SCAN+rVV10 single point with electric field gradients, 2 runs (10 atoms, 800 eV cutoff): 27 s (675 k-points) and 45 s (1,600 k-points) on 16 vCPUs (AMD EPYC).", "r²SCAN+rVV10 single point (10 atoms, 288 k-points): 27 s on 4 vCPUs (Intel Xeon).", "Together these used 21 vCPU-minutes."]}}